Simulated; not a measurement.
{"formula": "Mg2Zn2In", "space_group": "P4/mbm", "property": "Bader charges", "method": {"name": "r²SCAN, with Bader's analysis of the density", "program": "our DFT code", "known_error": "In our tests on over 100 crystals, our DFT code's and VASP's mean charges of an element differed by 0.01 e in the median, and by about 0.3 e at most, in perchlorates, where our DFT code's match a calculation with all the electrons."}, "notes": ["A Bader charge is not an oxidation state: in a salt it's usually smaller, and in an alloy it also counts how the atoms share the space.", "Our own script averages the atoms' charges, and gives any maximum of the density on a bond between two like atoms of a non-metal or metalloid to those atoms.", "Electrons between the atoms, as in an electride, count as an atom's unless the density has a maximum there."], "structure": {"cell": {"a": 6.875, "c": 4.127}, "sites": [["Mg", "4g", 0.1668, 0.6668, 0], ["Zn", "4h", 0.3734, 0.8734, 0.5], ["In", "2b", 0, 0, 0.5]], "relaxed_in": "r²SCAN", "starting_structure": "a calculated one from the Alexandria database"}, "values": {"mean_charges_e": {"Mg": 1.51, "Zn": -1.16, "In": -0.71}, "mean_basin_volumes_Å3": {"Mg": 7.5, "Zn": 26.1, "In": 30.5}}, "ground_state": {"method": "r²SCAN", "program": "our DFT code", "energy_above_hull_meV_per_atom": 78, "magnetic_order": "none"}, "run_times": {"this_property": ["Our DFT code, r²SCAN single point with Bader charges (10 atoms, 432 k-points): 41 s on 4 vCPUs (Intel Xeon)."]}}